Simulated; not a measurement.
{"material": "amorphous SiO₂/largely crystalline HfO₂ with an oxide layer of 75% Sc and 25% Be", "family": "dipole layers between amorphous silica and largely crystalline hafnia", "design": {"dopant": "Be", "codopant": "Sc", "share": 75}, "added_cations_1e14_per_cm2": {"Be": 1.81, "Sc": 5.44}, "method": "Learned potentials made this structure. NEP89 quenched the two films, and PET-MAD relaxed them, and then, with every mass set to 25 u, melted the middle of the stack at 5000 K, held it at 3200 K for 4.5 ps, cooled it to 1400 K in 9 ps and then to 100 K, and relaxed it. r²SCAN at 500 eV (PAW, Γ point, dipole correction) then relaxed it for up to 12 steps, towards 0.12 eV/Å. Atoms tagged 0 stayed where the potentials put them, and those tagged 2 moved as one body. The undoped stacks' and crystalline oxides' values were calculated beforehand in the DFT code, with the same PAW files. A threshold shift is the vacuum step of a blank, which is the same stack with a layer of HfO₂, less this stack's.", "check_against_measurements": "This method missed its check: for six elements, differences between mean shifts were 0.32 V off, where 0.25 was allowed and predicting no change gives 0.44. That supports a large change's direction, and not its size. The other quantities are unchecked. No measured shift was compared for Be. Measured with Sc alone, in other stacks: −0.05 V for a whole film of its oxide, with fixed charge taken out (Adachi et al., ECS Transactions 11(4), 157, 2007).", "limits": "There is no silicon channel, gate metal or fixed charge, and the layer was put at the interface by hand. The potentials have no explicit long-range electrostatics. PET-MAD's energies favour large dipoles more than r²SCAN's do, so it probably exaggerates differences between layers. The slab's free faces can set its gap. The melt's height is fixed by an assumed volume for each oxide, which the added thickness mostly repeats.", "note": "This is one small glass. Its step scatters from glass to glass by 0.6 to 1.2 V, depending on the layer, so only the mean of many is a prediction. A state's shares are as the DFT code divides it among the atoms, and another division would give other shares.", "zero_of_the_shifts": "The blank only adds HfO₂ to HfO₂, which should shift nothing, yet its vacuum step lies 0.26 ± 0.05 V from that of the stack with no layer, for an unknown cause. So the zero of these shifts is unsure by about that much, and those from the blank were mostly more negative than the measured ones. This layer's mean shift is negative from the blank and positive from the stack with no layer, so the calculation doesn't show which way it moves a threshold.", "threshold_shift_of_all_cells_V": {"mean": -0.103, "standard_error": 0.061, "cells": 128, "mean_from_the_stack_with_no_layer": 0.162}, "r2SCAN": {"vacuum_step_hafnia_less_silica_eV": -1.636, "slab_gap_eV": 4.354, "highest_filled_state_shares": {"O": 0.93, "Si": 0.0, "Hf": 0.03, "Sc": 0.04, "Be": 0.0}, "lowest_empty_state_shares": {"O": 0.4, "Si": 0.0, "Hf": 0.51, "Sc": 0.09, "Be": 0.0}, "threshold_shift_V": 0.136, "largest_force_left_eV_per_angstrom": 0.08, "dopants": {"Be": {"effective_coordination_number": 2.96, "oxygen_bond_angstrom": 1.546, "share_of_its_oxygens_on_Si": 0.6, "share_of_its_oxygens_on_Hf": 0.4}, "Sc": {"effective_coordination_number": 4.11, "oxygen_bond_angstrom": 2.03, "share_of_its_oxygens_on_Si": 0.43, "share_of_its_oxygens_on_Hf": 0.62}}, "Si_O_Si_bridges": 42, "oxygens_on_one_Si": 12, "O_O_bonds": 0}, "structure_from_the_learned_potentials": {"cell_angstrom": [10.5, 10.5, 29.0], "elements": "O Si O O O O Si O O O Si O O O Si O O Si O Si O Si O O O Si O Si Si O Si Si O O O O Si O O O O O Si O O O O O Si Si Si Si O O O O O O O O Si O O Si Si Si O O Si O Si O O Hf O Hf Hf Hf Hf O Hf O Hf Hf O O Hf O Hf O Hf O Hf O O Hf O O O Hf O Hf O O O O O O O O O O Hf O O O O O O O O O O O Hf Hf Hf O Hf O O Hf O O O O Hf O Hf O Hf O O O O O O O Sc O Sc Be O O O Sc O O O Sc Sc Be Sc", "tags": "0101000010011010010001010111010000100011110111101101010110111110100100111122112212211212121122221111122122211221212221111222122111121211122221211111111111111111111", "positions_angstrom": [[2.121, 7.28, 5.46], [6.461, 8.723, 10.204], [10.264, 1.556, 8.195], [4.59, 4.748, 13.614], [2.691, 8.242, 7.949], [8.355, 8.876, 7.014], [4.831, 10.38, 6.343], [0.05, 10.174, 6.234], [3.952, 0.431, 12.781], [6.27, 8.581, 8.582], [0.687, 0.964, 6.971], [2.645, 9.143, 11.428], [1.449, 2.403, 10.109], [10.127, 7.461, 5.831], [1.791, 6.838, 13.635], [0.096, 8.623, 8.247], [5.405, 4.219, 6.61], [5.208, 6.17, 10.269], [1.073, 3.748, 7.8], [0.381, 2.865, 8.954], [3.674, 9.359, 5.765], [9.384, 3.439, 11.407], [3.021, 3.514, 5.936], [7.688, 9.58, 10.773], [0.8, 4.905, 5.476], [4.148, 5.683, 14.826], [9.599, 4.917, 14.596], [4.399, 3.882, 12.272], [0.868, 6.426, 6.043], [4.921, 4.861, 11.14], [1.425, 3.586, 6.224], [3.498, 0.993, 8.566], [4.831, 1.484, 5.869], [4.603, 10.494, 7.936], [4.479, 2.146, 14.896], [6.742, 6.724, 6.852], [9.913, 8.779, 6.784], [4.023, 2.496, 8.168], [3.467, 0.795, 10.162], [0.312, 3.389, 12.205], [9.192, 9.707, 13.351], [8.785, 4.821, 12.019], [6.857, 8.356, 7.096], [3.94, 7.157, 10.158], [2.795, 6.71, 12.369], [9.695, 3.606, 9.799], [6.421, 7.149, 10.714], [1.055, 6.288, 7.662], [2.681, 7.574, 11.023], [9.414, 5.728, 13.215], [1.317, 7.613, 8.552], [8.619, 8.361, 14.129], [0.813, 2.128, 5.821], [0.395, 6.39, 13.007], [2.126, 0.716, 7.714], [1.838, 8.361, 14.204], [2.9, 3.274, 12.153], [6.137, 9.443, 6.1], [8.548, 2.096, 11.708], [1.367, 7.3, 10.128], [3.84, 10.234, 11.321], [1.311, 1.038, 12.539], [4.202, 10.037, 16.188], [5.452, 5.758, 7.223], [5.003, 1.452, 13.507], [3.242, 7.932, 6.432], [4.287, 6.706, 6.616], [5.198, 9.505, 10.902], [4.372, 2.923, 6.625], [5.309, 5.519, 8.83], [1.543, 2.44, 11.755], [8.44, 7.032, 13.206], [7.756, 9.736, 19.861], [5.997, 3.061, 19.44], [2.514, 3.378, 21.519], [4.264, 4.792, 22.005], [4.224, 5.764, 18.175], [9.555, 3.266, 19.36], [4.264, 10.039, 22.018], [6.019, 5.904, 21.725], [5.991, 8.349, 19.435], [9.513, 3.374, 21.523], [0.764, 4.79, 22.005], [2.641, 8.321, 19.36], [9.405, 1.979, 17.572], [2.514, 0.652, 21.722], [7.652, 5.862, 18.197], [4.263, 8.665, 23.49], [0.725, 0.926, 17.414], [7.76, 3.417, 23.478], [4.261, 0.456, 18.118], [0.757, 2.654, 15.944], [9.515, 2.123, 23.107], [2.513, 8.626, 21.535], [4.261, 3.42, 23.476], [0.765, 10.038, 22.018], [9.817, 10.05, 18.277], [7.792, 4.529, 19.867], [0.781, 7.966, 19.742], [9.383, 3.525, 15.974], [5.894, 6.95, 17.92], [7.766, 4.79, 22.008], [0.764, 6.224, 23.536], [7.68, 7.209, 19.733], [4.265, 0.981, 23.535], [6.011, 3.38, 21.521], [6.012, 8.627, 21.535], [0.731, 4.387, 19.916], [2.748, 1.842, 17.476], [0.765, 0.98, 23.537], [0.767, 3.418, 23.476], [7.604, 3.036, 15.396], [2.515, 7.371, 23.114], [4.27, 4.512, 19.835], [7.77, 6.224, 23.539], [9.514, 0.647, 21.727], [6.016, 0.652, 21.725], [2.953, 7.352, 17.531], [9.201, 4.487, 17.702], [6.06, 4.39, 17.894], [9.279, 7.153, 17.8], [9.516, 5.902, 21.721], [9.512, 8.623, 21.534], [4.264, 6.225, 23.534], [9.408, 8.373, 19.378], [7.763, 10.037, 22.02], [6.015, 2.128, 23.106], [9.66, 8.058, 15.301], [2.434, 3.172, 19.409], [4.229, 1.964, 19.581], [7.761, 2.023, 19.537], [2.515, 2.128, 23.104], [0.81, 1.915, 19.277], [2.513, 5.904, 21.72], [2.568, 4.412, 17.832], [5.88, 1.777, 17.605], [7.927, 0.502, 18.147], [7.765, 0.979, 23.54], [9.516, 7.37, 23.114], [0.765, 8.665, 23.49], [6.016, 7.373, 23.116], [4.265, 9.729, 19.802], [7.76, 8.664, 23.492], [7.074, 8.496, 14.698], [2.504, 5.884, 14.767], [6.352, 0.567, 13.73], [4.238, 7.136, 19.762], [7.646, 6.353, 16.09], [0.761, 10.103, 13.78], [7.904, 0.2, 16.213], [7.858, 0.377, 12.233], [6.549, 7.112, 15.314], [6.096, 9.763, 17.93], [2.276, 9.908, 18.08], [1.164, 10.403, 15.679], [2.628, 3.287, 16.15], [4.32, 4.687, 16.108], [5.382, 2.598, 12.408], [5.03, 6.979, 15.04], [6.243, 10.071, 15.631], [2.6, 8.927, 16.172], [8.997, 7.152, 16.307], [5.884, 3.173, 16.133]]}, "structure_after_r2SCAN": {"cell_angstrom": [10.5, 10.5, 29.0], "elements": "O Si O O O O Si O O O Si O O O Si O O Si O Si O Si O O O Si O Si Si O Si Si O O O O Si O O O O O Si O O O O O Si Si Si Si O O O O O O O O Si O O Si Si Si O O Si O Si O O Hf O Hf Hf Hf Hf O Hf O Hf Hf O O Hf O Hf O Hf O Hf O O Hf O O O Hf O Hf O O O O O O O O O O Hf O O O O O O O O O O O Hf Hf Hf O Hf O O Hf O O O O Hf O Hf O Hf O O O O O O O Sc O Sc Be O O O Sc O O O Sc Sc Be Sc", "tags": "0101000010011010010001010111010000100011110111101101010110111110100100111122112212211212121122221111122122211221212221111222122111121211122221211111111111111111111", "positions_angstrom": [[2.121, 7.28, 5.46], [6.476, 8.708, 10.202], [10.264, 1.556, 8.195], [4.546, 4.689, 13.635], [2.691, 8.242, 7.949], [8.355, 8.876, 7.014], [4.831, 10.38, 6.343], [0.05, 10.174, 6.234], [3.935, 0.413, 12.763], [6.27, 8.581, 8.582], [0.687, 0.964, 6.971], [2.658, 9.126, 11.398], [1.458, 2.401, 10.087], [10.127, 7.461, 5.831], [1.74, 6.82, 13.605], [0.096, 8.623, 8.247], [5.405, 4.219, 6.61], [5.228, 6.155, 10.275], [1.073, 3.748, 7.8], [0.381, 2.865, 8.954], [3.674, 9.359, 5.765], [9.386, 3.42, 11.41], [3.021, 3.514, 5.936], [7.717, 9.55, 10.765], [0.8, 4.905, 5.476], [4.074, 5.645, 14.818], [9.53, 4.906, 14.599], [4.411, 3.858, 12.265], [0.868, 6.426, 6.043], [4.976, 4.851, 11.166], [1.425, 3.586, 6.224], [3.498, 0.993, 8.566], [4.831, 1.484, 5.869], [4.603, 10.494, 7.936], [4.454, 2.078, 14.878], [6.742, 6.724, 6.852], [9.913, 8.779, 6.784], [4.023, 2.496, 8.168], [3.48, 0.79, 10.158], [0.325, 3.392, 12.188], [9.166, 9.677, 13.387], [8.76, 4.788, 12.018], [6.857, 8.356, 7.096], [3.95, 7.126, 10.169], [2.776, 6.705, 12.369], [9.69, 3.589, 9.802], [6.435, 7.14, 10.717], [1.055, 6.288, 7.662], [2.687, 7.555, 11.014], [9.379, 5.707, 13.207], [1.317, 7.613, 8.552], [8.588, 8.322, 14.154], [0.813, 2.128, 5.821], [0.369, 6.331, 12.974], [2.126, 0.716, 7.714], [1.751, 8.345, 14.172], [2.912, 3.269, 12.111], [6.137, 9.443, 6.1], [8.571, 2.067, 11.734], [1.372, 7.283, 10.122], [3.851, 10.218, 11.305], [1.316, 1.044, 12.504], [4.041, 9.977, 16.177], [5.452, 5.758, 7.223], [4.998, 1.416, 13.488], [3.242, 7.932, 6.432], [4.287, 6.706, 6.616], [5.225, 9.504, 10.91], [4.372, 2.923, 6.625], [5.309, 5.519, 8.83], [1.552, 2.446, 11.726], [8.433, 7.024, 13.186], [7.583, 9.691, 19.842], [5.828, 3.011, 19.434], [2.338, 3.307, 21.512], [4.088, 4.722, 21.998], [4.067, 5.728, 18.177], [9.399, 3.211, 19.345], [4.088, 9.969, 22.011], [5.843, 5.834, 21.717], [5.827, 8.301, 19.422], [9.337, 3.304, 21.516], [0.588, 4.719, 21.998], [2.484, 8.293, 19.344], [9.242, 1.941, 17.545], [2.338, 0.582, 21.715], [7.496, 5.819, 18.213], [4.087, 8.595, 23.483], [0.563, 0.884, 17.392], [7.584, 3.346, 23.47], [4.109, 0.419, 18.098], [0.615, 2.643, 15.951], [9.339, 2.053, 23.1], [2.337, 8.556, 21.528], [4.085, 3.35, 23.468], [0.589, 9.967, 22.011], [9.643, 10.021, 18.255], [7.625, 4.481, 19.864], [0.614, 8.037, 19.747], [9.246, 3.519, 15.978], [5.741, 6.912, 17.906], [7.59, 4.719, 22.001], [0.588, 6.154, 23.528], [7.51, 7.166, 19.742], [4.089, 0.91, 23.528], [5.835, 3.309, 21.514], [5.836, 8.557, 21.528], [0.566, 4.326, 19.905], [2.6, 1.806, 17.455], [0.589, 0.909, 23.53], [0.591, 3.348, 23.468], [7.477, 3.025, 15.4], [2.339, 7.3, 23.107], [4.106, 4.458, 19.829], [7.594, 6.153, 23.531], [9.338, 0.576, 21.72], [5.84, 0.582, 21.717], [2.79, 7.319, 17.532], [9.061, 4.456, 17.712], [5.907, 4.35, 17.899], [9.127, 7.108, 17.816], [9.34, 5.832, 21.713], [9.336, 8.553, 21.526], [4.088, 6.155, 23.527], [9.233, 8.351, 19.364], [7.587, 9.967, 22.013], [5.839, 2.057, 23.098], [9.592, 7.972, 15.344], [2.281, 3.119, 19.396], [4.058, 1.903, 19.586], [7.598, 1.981, 19.525], [2.339, 2.058, 23.097], [0.652, 1.871, 19.247], [2.337, 5.834, 21.712], [2.425, 4.376, 17.825], [5.718, 1.748, 17.623], [7.751, 0.471, 18.125], [7.589, 0.908, 23.533], [9.34, 7.3, 23.107], [0.589, 8.595, 23.483], [5.84, 7.302, 23.109], [4.094, 9.676, 19.784], [7.584, 8.594, 23.484], [7.034, 8.427, 14.701], [2.439, 5.877, 14.747], [6.325, 0.5, 13.703], [4.069, 7.079, 19.76], [7.542, 6.257, 16.084], [0.728, 10.113, 13.724], [7.712, 0.167, 16.195], [7.848, 0.342, 12.227], [6.49, 7.038, 15.278], [5.929, 9.722, 17.917], [2.112, 9.88, 18.06], [1.034, 10.397, 15.641], [2.477, 3.264, 16.148], [4.192, 4.662, 16.109], [5.387, 2.57, 12.403], [4.973, 6.932, 15.021], [6.085, 9.972, 15.593], [2.428, 8.89, 16.169], [8.891, 7.052, 16.314], [5.76, 3.152, 16.139]]}, "run_times": ["melt and quench of 2 cells with the learned potential PET-MAD, 64 runs (163 atoms): 2,626 to 5,977 s each on 4 vCPUs (AMD EPYC, Intel Xeon).", "r²SCAN relaxation, 128 runs (163 atoms): 97 to 1,027 s each on 16 vCPUs (AMD EPYC, Intel Xeon).", "HSE06 single point, 4 runs (163 atoms): 608 to 987 s each on 16 vCPUs (AMD EPYC, Intel Xeon)."]}